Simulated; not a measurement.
{"formula": "Li4Ni5Co3O16", "space_group": "Cm", "property": "Bader charges", "method": {"name": "r²SCAN+U (U = 2.4 eV on Ni and 2.3 eV on Co), with Bader's analysis of the density", "program": "our DFT code", "known_error": "In our tests on over 100 crystals, our DFT code's and VASP's mean charges of an element differed by 0.01 e in the median, and by about 0.3 e at most, in perchlorates, where our DFT code's match a calculation with all the electrons."}, "notes": ["Sites are numbered by element in the order of the structure's list, and are given only where an element's atoms differ by 0.05 e or more.", "A Bader charge is not an oxidation state: in a salt it's usually smaller, and in an alloy it also counts how the atoms share the space.", "Our own script averages the atoms' charges, and gives any maximum of the density on a bond between two like atoms of a non-metal or metalloid to those atoms.", "The remaining notes are on the crystal's structure and ground state.", "In our tests on oxides, the gap in r²SCAN with a U missed measured ones by 0.5 eV on average, and was about as often too wide as too narrow.", "r²SCAN+U can choose the wrong magnetic order, or give one to a crystal that really has none."], "caution": "The crystal's structure or ground state is in some doubt; see the notes after the results.", "values": {"mean_charges_e": {"Li": 0.89, "Ni": 1.49, "Co": 1.67, "O": -1.0}, "charges_of_unlike_sites_e": {"Ni1": 1.4, "Ni2": 1.4, "Ni3": 1.54, "Ni4": 1.54, "O1": -1.04, "O2": -0.93, "O3": -0.98, "O4": -1.02, "O5": -0.96, "O6": -1.01, "O7": -0.97, "O8": -0.99, "O9": -1.02, "O10": -1.0, "O11": -1.0, "O12": -1.02}, "mean_basin_volumes_Å3": {"Li": 2.8, "Ni": 7.6, "Co": 6.7, "O": 11.5}}, "structure": {"cell": {"a": 9.681, "b": 5.592, "c": 9.359, "beta": 90.15}, "sites": [["Li", "2a", 0, 0, 0], ["Li", "2a", 0.0014, 0, 0.4997], ["Li", "2a", 0.3343, 0, 0.8953], ["Li", "2a", 0.668, 0, 0.3951], ["Ni", "2a", 0.334, 0, 0.4913], ["Ni", "2a", 0.6672, 0, 0.9922], ["Ni", "2a", 0.8312, 0, 0.7172], ["Ni", "4b", 0.4155, 0.2469, 0.2171], ["Co", "2a", 0.168, 0, 0.2159], ["Co", "4b", 0.0837, 0.2526, 0.7163], ["O", "2a", 0.1592, 0, 0.6115], ["O", "2a", 0.3357, 0, 0.1135], ["O", "2a", 0.4831, 0, 0.3335], ["O", "2a", 0.5167, 0, 0.8285], ["O", "2a", 0.6689, 0, 0.6117], ["O", "2a", 0.8417, 0, 0.1072], ["O", "2a", 0.9973, 0, 0.3128], ["O", "2a", 0.9974, 0, 0.8142], ["O", "4b", 0.0803, 0.2367, 0.1094], ["O", "4b", 0.2405, 0.275, 0.8314], ["O", "4b", 0.2574, 0.224, 0.3299], ["O", "4b", 0.4225, 0.2623, 0.609]], "relaxed_in": "r²SCAN+U (U = 2.4 eV on Ni and 2.3 eV on Co)", "starting_structure": "a calculated one from the Materials Project"}, "ground_state": {"method": "r²SCAN+U", "program": "our DFT code", "energy_above_hull_meV_per_atom": 67, "magnetic_order": "ferrimagnetic", "kind_of_order_is_decided_in_this_method": false}, "notes_on_the_results": {"notes": ["The remaining notes are on the crystal's structure and ground state.", "The magnetic order is undecided, since the lowest states are too close to rank with confidence."]}, "run_times": {"this_property": ["Our DFT code, r²SCAN+U single point with Bader charges (28 atoms, 180 k-points, spin-polarised): 3.3 min on 16 vCPUs (Intel Xeon)."]}}